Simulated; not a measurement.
{"formula": "LiBaBiS3", "space_group": "P2_1/m", "property": "relaxed structure and formation energy", "method": {"name": "r²SCAN+rVV10", "program": "dft"}, "notes": ["A learned potential took the relaxation's first steps, and DFT finished it. No distortion of lower symmetry was looked for, except any that an order of spins or orbitals brings, so the crystal may be unstable against one.", "The values with spin–orbit coupling rest on a further run, with no atom moved. All the others leave it out. In our tests on four compounds of Pb, formation energies lay 0.12 eV per atom below measured enthalpies on average without the coupling, and 0.03 below with it.", "The hull is built from a list of measured and predicted phases of these elements, in the same method. Most of those were relaxed by a learned potential and then loosely by DFT, which in a few left the potential's cell as it was.", "Without spin–orbit coupling, which lowers free atoms of Tl, Pb, Bi and Po, the cohesive energy is too high.", "A label such as S1 counts that element's sites, in the structure's order.", "The formation energy is relative to bcc Li, bcc Ba, rhombohedral Bi and orthorhombic S₈.", "Without spin–orbit coupling, the gap in r²SCAN+rVV10 of a compound of Pb, Bi or Po can be far wider than the real one, as it is in PbTe and Bi₂Te₃.", "With spin–orbit coupling a gap in r²SCAN+rVV10 is usually too narrow, so it needn't be nearer the real one than the gap without."], "values": {"formation_energy_eV_per_atom": -1.404, "energy_above_hull_meV_per_atom": 25, "cohesive_energy_eV_per_atom": 4.01, "band_gap_eV": 2.11, "gap_is_direct": false, "least_direct_gap_eV": 2.16, "density_g_per_cm3": 4.9, "volume_Å3_per_atom": 25.4, "magnetic_order": "none", "formation_energy_with_spin_orbit_eV_per_atom": -1.344, "band_gap_with_spin_orbit_eV": 1.54, "least_direct_gap_with_spin_orbit_eV": 1.56, "dimensions_of_bonding": 3, "is_polar": false, "nearest_neighbours_Å": {"Li–S": 2.41, "Bi–S": 2.77, "Ba–S": 3.17}, "neighbours": {"Li": "4 S (1 at 2.41, 1 at 2.42 and 2 at 2.43 Å) [LiS₄ tetrahedron, angles 103 to 116°]", "Ba": "7 S at 3.17 to 3.28 Å", "Bi": "6 S at 2.77 to 2.87 Å [BiS₆ octahedron, angles 87 to 94°]", "S1": "1 Li at 2.42 Å, 2 Bi at 2.84 Å and 3 Ba (1 at 3.22 and 2 at 3.28 Å)", "S2": "3 Bi (2 at 2.85 and 1 at 2.87 Å) and 2 Ba at 3.17 Å", "S3": "3 Li (1 at 2.41 and 2 at 2.43 Å), 1 Bi at 2.77 Å and 2 Ba at 3.21 Å"}, "shortest_distances_of_other_pairs_Å": {"Li–Li": 2.82, "Li–Bi": 3.32, "Li–Ba": 3.46}, "lowest_mixture_of_other_formulas": [{"formula": "BaBi2S4", "space_group": "P-6", "share_of_atoms": 0.583, "formation_energy_eV_per_atom": -1.084, "structure_is_from": "the Materials Project"}, {"formula": "Li2S", "space_group": "Fm-3m", "share_of_atoms": 0.25, "formation_energy_eV_per_atom": -1.511, "structure_is_from": "the Materials Project"}, {"formula": "BaS", "space_group": "Fm-3m", "share_of_atoms": 0.167, "formation_energy_eV_per_atom": -2.448, "structure_is_from": "the Materials Project"}], "energy_above_that_mixture_meV_per_atom": 14}, "structure": {"cell": {"a": 8.588, "b": 4.126, "c": 8.9, "beta": 104.86}, "sites": [["Li", "2e", 0.0877, 0.25, 0.0926], ["Ba", "2e", 0.1946, 0.25, 0.7432], ["Bi", "2e", 0.6718, 0.25, 0.6613], ["S", "2e", 0.1104, 0.25, 0.369], ["S", "2e", 0.5539, 0.25, 0.3286], ["S", "2e", 0.8009, 0.25, 0.9798]], "relaxed_in": "r²SCAN+rVV10", "before_relaxation": {"source": "a calculated one from the Alexandria database", "space_group": "P2_1/m", "cell": {"a": 8.721, "b": 4.162, "c": 8.982, "beta": 104.81}, "sites": [["Li", "2e", 0.0875, 0.25, 0.0921], ["Ba", "2e", 0.194, 0.25, 0.7422], ["Bi", "2e", 0.671, 0.25, 0.662], ["S", "2e", 0.1127, 0.25, 0.3683], ["S", "2e", 0.5544, 0.25, 0.331], ["S", "2e", 0.8024, 0.25, 0.9814]]}}, "notes_on_the_results": {"notes": ["Through its 4 S, Li shares edges with 2 Li, 3 Ba and 2 Bi, and corners with 2 Li (Li–S–Li 116°), 3 Ba and 1 Bi. Through its 7 S, Ba shares faces with 2 Ba, edges with 3 Li, 2 Ba and 4 Bi, and corners with 3 Li and 6 Bi. Through its 6 S, Bi shares edges with 2 Li, 4 Ba and 4 Bi, and corners with 1 Li and 6 Ba.", "The crystal lies 25 meV per atom above another structure of this formula, one built by analogy with a form of LiBaYS₃, in space group Cmcm. That structure has a formation energy of −1.429 eV per atom and 24.3 Å³ per atom, and is listed with 24 atoms in its primitive cell. On its own mesh of k-points, that structure's gap is 1.9 eV in r²SCAN+rVV10.", "No moments survive from a start with parallel spins.", "The band gap is indirect, from the zone-boundary point k = (0.5, 0, 0) to the zone-boundary point k = (0.5, 0, −0.5). The least direct gap lies at the zone-boundary point k = (0.5, 0, 0). Here k is in the reciprocal axes of the conventional cell."], "on_the_method": {"known_error": "On compounds with a large volume per atom in our tests, it missed measured formation enthalpies by 0.06 eV per atom and volumes by 1.7% on average. Its competing phases and elements may have used any of our builds. Put on one zero, their energies agreed within 0.13 meV per atom in nine of ten, but about one magnetic run in fifty ended in another state."}}, "run_times": {"relaxation_and_ground_state": ["The learned potential PET-MAD, first guess at the structure, which DFT may not use (12 atoms): 12 s on 4 vCPUs (AMD EPYC).", "r²SCAN+rVV10 single point, 2 runs (12 atoms): 10 s (24 k-points) and 19 s (36 k-points, spin-polarised) on 4 vCPUs (Intel Xeon).", "r²SCAN+rVV10 single point (12 atoms, 144 k-points): 11 s on 16 vCPUs (Intel Xeon).", "r²SCAN+rVV10 relaxation (12 atoms, 36 k-points, 6 steps): 8 s on 16 vCPUs (AMD EPYC).", "r²SCAN+rVV10 single point with band energies, 3 runs (12 atoms, 36 k-points): from 6 s (bands at 50 k-points) to 14 s (bands at 86 k-points) on 16 vCPUs (Intel Xeon), summing to 26 s.", "r²SCAN+rVV10+SOC single point with band energies, 2 runs (12 atoms, 24 k-points): 10 s (with a search for the band edges over many further k-points) and 20 s (bands at 14 k-points) on 16 vCPUs.", "Together these used 23 vCPU-minutes."]}}